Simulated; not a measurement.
{"formula": "RbNiVS3", "space_group": "P2_1/m", "property": "orbital make-up of the electronic states", "method": {"name": "r²SCAN, with Löwdin's projections of the states", "program": "our DFT code", "known_error": "In our tests on 61 crystals, our DFT code and VASP agreed within 0.05 eV on a centre and 1 point on a share nine times in ten, but another choice of orbitals often changes a share by 10 to 60% of itself, and typically moves a centre by 0.1 eV, or by 0.3 for an early metal's d and 0.7 for a metal's p."}, "notes": ["Our DFT code projects the states on free atoms' orbitals, made orthogonal by Löwdin's method, and our own script averages over energy, so counts and shares are approximate.", "A shell's centre is the mean energy of the middle 80% of its filled states, over all its element's atoms, and its marks are the means around their 10% and 90% points. Its count includes its share of the bonds, so a formally empty shell has one too.", "Energies are from the Fermi level, and states are counted down to −12 eV, or −17 for Rb 4p, V 3d and S 3p. A shell may have gaps between its marks, so its centre is a mean and needn't be a level. Weight in a distant band can pull a mark far out, and the centre too.", "Densities of states are of both spins, and are converged to about 5%, except beside narrow peaks and in dips. Those at the Fermi level are averaged over about 0.1 eV, so beside a steep edge they take in its tail.", "The empty d shell of Rb isn't projected on, though those of Ca, Sr and Ba are. So the other atoms' figures take in part of that weight, and can read up to about a fifth higher than they would beside one of those three.", "The rest of the states lies in shells that aren't named, such as most elements' outer s, or in no orbital, as between the atoms. Most metals' empty p shells aren't projected on, so their neighbours' counts and shares take in part of that weight.", "These states are calculated without spin–orbit coupling, which would split Rb 4p.", "The remaining notes are on the crystal's structure and ground state.", "Without a U, r²SCAN can turn an insulating sulfide or selenide with moments into a metal, as r²SCAN did GaV₄S₈ in our tests, though most such metals had no gap in HSE06 either.", "r²SCAN can give a metal moments that are too large, or that the real one lacks, and can choose the wrong order."], "values": {"filled_shells": {"Rb 4p": {"electrons_per_atom": 6.0, "centre_eV": -11.33, "lower_mark_eV": -11.9, "upper_mark_eV": -11.1}, "Ni 3d": {"electrons_per_atom": 8.7, "centre_eV": -2.23, "lower_mark_eV": -4.5, "upper_mark_eV": -0.6}, "V 3d": {"electrons_per_atom": 3.7, "centre_eV": -2.11, "lower_mark_eV": -5.7, "upper_mark_eV": -0.2}, "S 3p": {"electrons_per_atom": 4.8, "centre_eV": -3.37, "lower_mark_eV": -5.3, "upper_mark_eV": -0.9}}, "states_at_the_fermi_level_per_eV_per_atom": 0.58, "mean_states_per_eV_per_atom_in_ranges_from_the_fermi_level": {"−1.5 to 0 eV": 0.81, "−0.3 to 0 eV": 0.83, "0 to 0.3 eV": 0.38, "0 to 1.5 eV": 0.33}, "shares_at_the_fermi_level_percent": {"Ni 3d": 35, "S 3p": 31, "V 3d": 30, "the rest": 4}, "states_at_the_fermi_level_per_eV_per_atom_of_its_element": {"Ni 3d": 1.2, "V 3d": 1.04, "S 3p": 0.36}}, "structure": {"cell": {"a": 8.505, "b": 3.571, "c": 9.378, "beta": 118.4}, "sites": [["Rb", "2e", 0.0171, 0.25, 0.2556], ["Ni", "2e", 0.5178, 0.25, 0.601], ["V", "2e", 0.4662, 0.25, 0.1552], ["S", "2e", 0.3434, 0.25, 0.864], ["S", "2e", 0.6578, 0.25, 0.4406], ["S", "2e", 0.7287, 0.25, 0.8558]], "relaxed_in": "r²SCAN", "starting_structure": "a calculated one from the Open Quantum Materials Database"}, "ground_state": {"method": "r²SCAN", "program": "our DFT code", "energy_above_hull_meV_per_atom": 50, "magnetic_order": "ferrimagnetic", "kind_of_order_is_decided_in_this_method": false}, "notes_on_the_results": {"notes": ["Within 1.5 eV of the Fermi level the density of states, per eV and atom and averaged over about 0.1 eV, is highest (1.07) at −0.80 eV. It stays above half of that from −2.63 to −0.48 eV, which reaches beyond those 1.5 eV. Within 1.5 eV of the Fermi level it is lowest (0.13) at +0.40 eV."]}, "run_times": {"this_property": ["Our DFT code, r²SCAN single point with density of states (12 atoms, 250 k-points, 1,296-point k-mesh for the density of states, spin-polarised): 2.1 min on 16 vCPUs (Intel Xeon)."]}}